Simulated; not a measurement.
{"formula": "BaAu2", "space_group": "P6/mmm", "property": "orbital make-up of the electronic states", "method": {"name": "r²SCAN, with Löwdin's projections of the states", "program": "our DFT code", "known_error": "In our tests on 61 crystals, our DFT code and VASP agreed within 0.05 eV on a centre and 1 point on a share nine times in ten, but another choice of orbitals often changes a share by 10 to 60% of itself, and typically moves a centre by 0.1 eV, or by 0.3 for an early metal's d and 0.7 for a metal's p."}, "notes": ["Our DFT code projects the states on free atoms' orbitals, made orthogonal by Löwdin's method, and our own script averages over energy, so counts and shares are approximate.", "A shell's centre is the mean energy of the middle 80% of its filled states, over all its element's atoms, and its marks are the means around their 10% and 90% points. Its count includes its share of the bonds, so a formally empty shell has one too.", "Energies are from the Fermi level, and states are counted down to −12 eV, or −17 for Ba 5p. A shell may have gaps between its marks, so its centre is a mean and needn't be a level. Weight in a distant band can pull a mark far out, and the centre too.", "Densities of states are of both spins, and are converged to about 5%, except beside narrow peaks and in dips. Those at the Fermi level are averaged over about 0.1 eV, so beside a steep edge they take in its tail.", "The empty d shell of Ba is projected on for the shares, and not for the counts.", "The d shell of Ba is wide enough to take in part of the neighbours' states, so its weight at the Fermi level can be too high.", "These states are calculated without spin–orbit coupling, which would split Au 5d and Ba 5p."], "caution": "Some of these results are doubtful; see the notes after them.", "values": {"filled_shells": {"Ba 5p": {"electrons_per_atom": 6.0, "centre_eV": -14.05, "lower_mark_eV": -14.2, "upper_mark_eV": -13.9}, "Au 5d": {"electrons_per_atom": 9.8, "centre_eV": -4.46, "lower_mark_eV": -5.6, "upper_mark_eV": -3.3}}, "states_at_the_fermi_level_per_eV_per_atom": 0.29, "mean_states_per_eV_per_atom_in_ranges_from_the_fermi_level": {"−1.5 to 0 eV": 0.22, "−0.3 to 0 eV": 0.22, "0 to 0.3 eV": 0.4, "0 to 1.5 eV": 0.65}, "shares_at_the_fermi_level_percent": {"Ba 5d": 39, "Au 5d": 8, "the rest": 52}, "states_at_the_fermi_level_per_eV_per_atom_of_its_element": {"Ba 5d": 0.34, "Au 5d": 0.036}}, "structure": {"cell": {"a": 4.841, "c": 4.196}, "sites": [["Ba", "1a", 0, 0, 0], ["Au", "2d", "1/3", "2/3", 0.5]], "relaxed_in": "r²SCAN", "starting_structure": "a measured one from the Crystallography Open Database"}, "ground_state": {"method": "r²SCAN", "program": "our DFT code", "energy_above_hull_meV_per_atom": 0, "magnetic_order": "none"}, "notes_on_the_results": {"notes": ["Within 1.5 eV of the Fermi level the density of states, per eV and atom and averaged over about 0.1 eV, is highest (0.97) at +1.20 eV. Within 1.5 eV of the Fermi level it is lowest (0.19) at −0.30 eV.", "The rest of the states lies in shells that aren't named, such as most elements' outer s, or in no orbital, as between the atoms. At the Fermi level it is so large that the named shells are a poor description. Most metals' empty p shells aren't projected on, so their neighbours' counts and shares take in part of that weight."]}, "run_times": {"this_property": ["Our DFT code, r²SCAN single point with density of states, 2 runs (3 atoms, 9×9×9 k-mesh, 16×16×16 k-mesh for the density of states): 7 to 8 s each on 4 vCPUs (AMD EPYC).", "Of these, the runs added for the analysis of the shells used 32 vCPU-seconds.", "Of these, the runs added for the analysis of the Fermi level used 28 vCPU-seconds."]}}